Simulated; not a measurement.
{"material": "amorphous Zn₆₅Zr₂₈Ga₇ oxide", "nominal_atomic_percent": {"Ga": 3.02, "O": 56.8, "Zn": 28.08, "Zr": 12.1}, "how_its_cells_were_made": "The learned potential PET-MAD-S 1.6 cooled 6 melts of about 102 atoms (starting temperature 3300 to 3800 K) at 73 to 83 K/ps, with its pressure corrected to DFT's, to 45% of their starting temperature, and then to 300 K in a few ps. VASP, in r²SCAN+rVV10 without spin, then relaxed each glass's atoms and volume at 0 K. Springs kept the hot anions from pairing. So fast a quench leaves more disorder than a real glass has, and the composition may really crystallise or unmix.", "cell": "Number 4 of 6. One cell's values scatter about the glass's.", "atoms_in_the_cell": {"Ga": 2, "O": 58, "Zn": 29, "Zr": 13}, "structure": {"method": "A learned potential's quench, last relaxed in r²SCAN+rVV10 by our DFT code.", "cubic_cell_side_angstrom": 10.682, "positions_angstrom": {"Ga": [[0.22, 6.02, 8.07], [6.22, 9.75, 6.76]], "O": [[9.72, 7.52, 6.05], [7.83, 0.36, 0.2], [4.52, 9.87, 7.51], [9.31, 6.15, 1.46], [4.33, 6.62, 0.2], [3.12, 7.42, 4.95], [5.46, 5.13, 5.6], [2.94, 2.01, 4.4], [2.62, 4.25, 5.88], [8.68, 3.81, 9.72], [6.36, 4.9, 1.69], [6.55, 10.47, 2.64], [3.27, 3.79, 0.71], [2.35, 1.35, 1.75], [1.69, 6.43, 1.61], [10.32, 2.0, 6.88], [0.14, 9.19, 3.8], [7.54, 0.34, 6.17], [5.25, 10.15, 5.01], [4.1, 6.79, 7.7], [10.49, 1.79, 9.51], [6.99, 8.11, 6.24], [10.33, 9.9, 6.47], [9.49, 7.04, 8.73], [6.59, 6.45, 8.74], [4.77, 9.4, 10.5], [5.08, 1.84, 1.25], [5.54, 2.59, 3.64], [8.11, 5.79, 4.22], [10.09, 9.75, 8.92], [0.22, 3.94, 4.09], [0.34, 3.42, 1.4], [2.18, 1.61, 7.0], [1.9, 0.32, 9.71], [8.41, 2.79, 1.61], [10.51, 4.66, 6.83], [8.19, 2.74, 4.54], [5.06, 1.78, 6.14], [7.15, 9.37, 8.47], [1.4, 7.08, 7.17], [3.51, 4.69, 3.18], [0.59, 6.66, 4.14], [0.77, 4.89, 9.4], [5.3, 3.97, 9.08], [2.04, 9.69, 7.15], [0.47, 1.31, 4.28], [5.5, 7.28, 3.16], [2.16, 8.24, 9.87], [3.63, 9.58, 2.34], [1.37, 9.0, 1.62], [8.61, 0.55, 3.58], [10.37, 0.65, 1.8], [7.2, 7.84, 0.7], [8.54, 8.23, 3.02], [5.13, 1.29, 9.13], [2.42, 9.94, 4.68], [9.77, 8.77, 0.79], [7.34, 3.54, 7.12]], "Zn": [[4.46, 6.08, 4.25], [5.92, 6.6, 6.89], [9.92, 5.53, 5.15], [7.26, 4.65, 8.81], [0.96, 1.69, 0.4], [2.91, 8.25, 8.11], [4.34, 3.42, 5.39], [7.22, 4.32, 5.2], [1.63, 5.23, 3.34], [8.87, 7.31, 10.51], [8.2, 7.72, 4.83], [6.09, 8.01, 9.82], [4.64, 5.72, 9.2], [2.89, 6.0, 6.43], [10.27, 3.48, 8.51], [1.57, 4.78, 0.44], [3.71, 10.6, 9.26], [6.58, 3.0, 1.95], [5.08, 10.55, 1.43], [0.64, 9.44, 10.39], [4.47, 2.72, 10.28], [4.39, 8.76, 3.96], [9.79, 10.62, 4.87], [6.49, 0.08, 9.63], [4.47, 5.21, 1.44], [8.46, 2.12, 6.47], [9.44, 4.4, 0.72], [8.78, 1.94, 10.45], [5.7, 2.6, 7.73]], "Zr": [[3.65, 2.64, 2.57], [1.17, 2.86, 5.65], [10.66, 7.61, 2.35], [8.49, 10.08, 1.84], [0.63, 0.46, 7.98], [8.99, 8.69, 7.62], [9.84, 2.41, 3.03], [3.47, 0.32, 6.08], [7.23, 6.61, 2.33], [6.64, 0.96, 4.33], [1.14, 8.37, 5.52], [3.13, 8.09, 0.87], [1.6, 10.58, 2.93]]}}, "density": {"method": "The volume that VASP's r²SCAN+rVV10 gave after the learned potential's quench.", "known_error": "It was 4% from the measured density (root mean square) in 45 oxide glasses and dense films.", "g_per_cm3": 5.65}, "thermal_conductivity": {"method": "Calculated by the harmonic theory of Allen and Feldman, in r²SCAN+rVV10 without spin, by our plane-wave PAW DFT code. That relaxed the cell's atoms again at its volume, to 0.003 eV/Å, and found its force constants by perturbation theory, at 500 eV and Γ. They were interpolated to 4×4×4 wavevectors, with the long-ranged forces of the Born charges. A mode's diffusivity sums its couplings to the others by the heat flux, and we gave that sum's delta function a Gaussian's standard deviation of 0.98 meV, which is four spacings of the lower half of the modes. The modes have Bose–Einstein statistics, and the structure is frozen at every temperature. Anharmonicity, the long free paths of sound waves, any electrons' heat and a film's interfaces are left out.", "known_error": "It usually reads low, and it failed its check on films. For about 55 bulk oxide glasses at room temperature, it gave a median 0.8 of the measured value, and 0.65 to 1.1 for eight in ten. About a quarter of those were measured as diffusivities, which we multiplied by our own heat capacities. For 19 oxide and nitride films the median was 0.8 too, but that range was 0.5 to 1.6, and it predicted the changes between one laboratory's films no better than assuming none. In–Zn and In–Ga–Zn oxides read 0.45 to 0.75, and no oxide of Hf or Zr could be checked. Other temperatures are nearly unchecked, and the cold values can be much lower still, as Si₃N₄'s was at 100 K.", "at_300_k_w_per_m_k": 0.959, "along_x_y_and_z_at_300_k_w_per_m_k": [0.919, 0.994, 0.965], "by_temperature_w_per_m_k": {"100 K": 0.521, "150 K": 0.699, "200 K": 0.821, "250 K": 0.903, "300 K": 0.959, "400 K": 1.03, "500 K": 1.06, "600 K": 1.08}}, "dielectric_response": {"method": "Perturbation theory in r²SCAN+rVV10 by our DFT code, on a shifted 2×2×2 mesh, with the ions' part from the harmonic modes at Γ. One soft mode can dominate that part in a cell.", "known_error": "These weren't themselves checked against measurements. In 356 oxide cells both constants were a median 2% above those of a method in VASP, whose static constant erred by about 25% against measured oxides. That one was 1.6 to 1.8 times too high for five of nine films with much La or Zr, and only 0.4 to 0.6 of the four highest measured constants, those of Nb₂O₅, SrTa₂O₆, LaLuO₃ and a bismuth borate.", "electronic_dielectric_constant": 4.35, "static_dielectric_constant": 18.2, "mean_born_charges_e": {"Ga": 3.01, "O": -2.28, "Zn": 2.15, "Zr": 4.93}}, "run_times": ["r²SCAN+rVV10 relaxation, perturbation theory with a field and Allen–Feldman sums in our DFT code (102 atoms): 640 s on 16 vCPUs (AMD EPYC)."]}